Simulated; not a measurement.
{"formula": "Hf4N5", "space_group": "I4/m", "property": "optical response and colour of a metal", "method": {"name": "r²SCAN", "program": "dft", "known_error": "In our tests on 21 metals, its reflectance near 633 nm missed the measured one by 4 percentage points in the median, but by 19 to 28 in copper, TiN and AuAl₂, and in an earlier test by 38 in VN."}, "notes": ["The spectrum is that of independent particles, without local fields or spin–orbit coupling. The free electrons' damping isn't calculated, but taken as 0.1 eV. The transitions between bands are smeared by 0.1 eV, and their lifetimes, which would smooth peaks and dips, are left out.", "A reflectance is a flat surface's at normal incidence, and the colour is that of its mirror reflection in daylight. They and ε are means over polarisations. The film is free-standing and has that mean ε, and the sunlight is AM1.5G. The sphere is far smaller than the wavelength, and a value for a range is a mean over photon energy. The dip is the lowest clear local minimum from 390 to 750 nm, and its place is only rough.", "The lowest plasmon is taken as the first energy at which ε₁ rises through zero with an ε₂ under 2, or under 5 if that zero is sharp. The strongest peak of energy loss can lie far higher."], "values": {"unscreened_plasma_energy_of_free_electrons_eV": 3.74, "least_unscreened_plasma_energy_over_polarisations_eV": 3.58, "polarisation_of_plasmon_and_onset": "along c", "lowest_plasmon_eV": 1.58, "interband_onset_eV": null, "width_of_clear_window_above_plasmon_eV": 0.76, "reflectance_percent": {"450 nm": 30, "550 nm": 19, "633 nm": 14, "650 nm": 13}, "permittivity_at_633_nm": {"ε1": 4.2, "ε2": 1.6}, "dip_in_reflectance": {"wavelength_nm": 720, "reflectance_percent": 9}, "interband_ε2": {"0.5 eV": 24, "0.75 eV": 10, "1 eV": 5.1, "1.25 eV": 2.0, "1.5 eV": 1.8, "2 eV": 1.4, "3 eV": 7.7, "5 eV": 5.7}, "colour_CIELAB": {"L*": 51, "a*": -2, "b*": -18, "C*": 18}, "sunlight_absorbed_by_an_opaque_piece_percent": 62, "daylight_through_a_10_nm_film_percent": 78, "width_of_hyperbolic_range_eV": 0.0, "absorption_of_a_small_sphere_in_water_um2_per_um3": {"400 to 700 nm": 6.4, "700 to 1350 nm": 21}, "mean_interband_ε2_from_800_to_2500_nm": 7.3}, "structure": {"cell": {"a": 7.153, "c": 4.414}, "sites": [["Hf", "8h", 0.1027, 0.2894, 0], ["N", "2a", 0, 0, 0], ["N", "8h", 0.1828, 0.6089, 0]], "relaxed_in": "r²SCAN", "starting_structure": "a calculated one from the Alexandria database"}, "ground_state": {"method": "r²SCAN", "program": "dft", "energy_above_hull_meV_per_atom": 32, "magnetic_order": "none"}, "notes_on_the_results": {"notes": ["The free electrons' plasma energy is 3.74 eV (3.6 across c and 4.0 along c). The plasmon is given for light polarised along c, where the crystal conducts best. With the transitions between bands, the lowest plasmon lies at 1.58 eV, where that polarisation's ε₁ rises through zero and ε₂, with the free electrons' part, is 0.89. By axis, the lowest plasmons are: none under 8 eV (a zero at 1.42 eV is too damped) across c and 1.58 eV along c.", "Up to 8 eV, the mean ε₂ of the transitions between bands has a local peak of 7.6 at 3.0 eV. For light polarised along c, the ε₂ of the transitions between bands is already over 1 at 0.3 eV, the lowest energy that is looked at, so no onset is given. But it falls under 1 higher up. Counting only energies below 5 eV, it stays there longest from 1.36 eV, and that stretch ends at 2.34 eV. It stays under 1 from the plasmon up to 2.34 eV, which is a clear window of 0.76 eV.", "At 633 nm, depending on the polarisation, it reflects 14% across c and 12% along c, a contrast of 2 points.", "Between 0.5 and 5 eV, a small sphere of it in water absorbs with its most prominent peak at 1.38 eV, where its cross-section for each volume is 49 μm² per μm³ and ε is −3.5 + 1.5i for the polarisation that absorbs most. The sphere's plasmon needs ε₁ near −3.5 and a small ε₂.", "From 1.42 eV to 1.58 eV, ε₁ is negative for one polarisation and positive for another. But to count as hyperbolic it has to be larger in size than ε₂ in both, and no such range is 0.05 eV wide. Within that stretch it comes nearest at 1.55 eV, where ε is 1.3 + 2.9i across c and −0.51 + 0.96i along c."]}, "run_times": {"this_property": ["r²SCAN single point with independent-particle optics (9 atoms, 500 k-points, 57 empty bands): 28 min on 4 vCPUs (AMD EPYC)."]}}